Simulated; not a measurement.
{"formula": "CsK2OsO4", "space_group": "I-4m2", "property": "electric field gradients and quadrupole couplings", "method": {"name": "r²SCAN", "program": "dft", "known_error": "These runs use the DFT code's usual PAW data, as the ground state did."}, "notes": ["The gradients are for atoms at rest. Vzz is the tensor's principal value of largest size. A coupling is the size of eQVzz/h, for the isotope's tabulated quadrupole moment Q (Stone, IAEA, INDC(NDS)-0833, 2021). A site's number counts its element's sites in the structure's order.", "Spin–orbit coupling is left out, which can move the gradients at and beside Os. In our tests it moved some heavy elements' by next to nothing, and Bi's in Bi₂Se₃ by over half.", "We haven't compared a gradient at Os with measurement, so the known error doesn't cover it.", "The gradient at Os depends on how its open d shell is filled, which spin–orbit coupling, left out here, can change. In our tests on four salts of Fe with nearly degenerate d orbitals, the splittings were mostly 1.6 to 3 times too large.", "The remaining notes are on the crystal's structure and ground state.", "The magnetic orders were compared without spin–orbit coupling, which is strong on Os, and can change which is lowest.", "r²SCAN can choose the wrong magnetic order, or give one to a crystal that really has none."], "caution": "The crystal's structure or ground state is in some doubt; see the notes after the results.", "structure": {"cell": {"a": 6.433, "c": 7.703}, "sites": [["Cs", "2a", 0, 0, 0], ["K", "2b", 0, 0, 0.5], ["K", "2c", 0, 0.5, 0.25], ["Os", "2d", 0, 0.5, 0.75], ["O", "8h", 0.2979, 0.7979, 0.25]], "relaxed_in": "r²SCAN", "starting_structure": "a calculated one from the Alexandria database"}, "values": {"sites": {"Cs": {"Vzz_1e21_V_per_m2": 5.75, "asymmetry": 0.22, "isotope": "133Cs", "quadrupole_coupling_size_MHz": 0.477, "highest_NQR_line_MHz": 0.102}, "K1": {"Vzz_1e21_V_per_m2": 1.18, "asymmetry": 0.23, "isotope": "39K", "quadrupole_coupling_size_MHz": 1.73, "highest_NQR_line_MHz": 0.87}, "K2": {"Vzz_1e21_V_per_m2": 4.08, "asymmetry": 0.36, "isotope": "39K", "quadrupole_coupling_size_MHz": 5.96, "highest_NQR_line_MHz": 3.04}, "Os": {"Vzz_1e21_V_per_m2": 64.7, "asymmetry": 0.39, "Vzz_axis": "along c", "isotope": "189Os", "quadrupole_coupling_size_MHz": 1345, "highest_NQR_line_MHz": 690}, "O": {"Vzz_1e21_V_per_m2": 10.0, "asymmetry": 0.2, "isotope": "17O", "quadrupole_coupling_size_MHz": 6.2, "highest_NQR_line_MHz": 1.84}}}, "ground_state": {"method": "r²SCAN", "program": "dft", "energy_above_hull_meV_per_atom": 35, "magnetic_order": "antiferromagnetic", "kind_of_order_is_decided_in_this_method": false}, "notes_on_the_results": {"notes": ["By Löwdin's projections in the DFT code, Os's d orbitals hold 5.86 electrons, and dxy + dx²−y² − (dxz + dyz)/2 − dz² is −0.94, with z along the axis of Vzz. These counts move charge from anions to cations, so they compare only between sites with like neighbours, and to about 0.03 electron. A positive imbalance makes Vzz more positive, but uneven p orbitals, which aren't counted, often outweigh it.", "The gradients are those of the magnetic state, whose order, uneven filling of the orbitals or slight distortion can give a site a gradient or an asymmetry that the structure's symmetry forbids. Where it makes a site's atoms differ, the largest is given. Vzz runs from −2.7 to +10.0 at O. An NQR line leaves out the hyperfine field of that order, which would split it.", "The remaining notes are on the crystal's structure and ground state.", "The magnetic order is undecided, since the lowest states are too close to rank with confidence.", "The gap depends on the order: in r²SCAN and on the same k-points, another state, with a net moment of 1.0 μB per formula unit, has a gap that is 0.11 eV narrower.", "In its magnetic order, a distortion strains the crystal by up to 0.7% and shifts atoms by up to 0.03 Å, which is averaged out in the structure that is given.", "Without a U, the gap in r²SCAN of a compound with moments on an open d shell can be several times too narrow."]}, "run_times": {"this_property": ["r²SCAN single point with electric field gradients (16 atoms, 144 k-points, spin-polarised): 76 s on 4 vCPUs (Intel Xeon).", "r²SCAN single point (16 atoms, 144 k-points, spin-polarised): 66 s on 16 vCPUs (Intel Xeon).", "Together these used 23 vCPU-minutes."]}}